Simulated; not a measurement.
{"formula": "NiTa2O6", "space_group": "Pbcn", "property": "a calculation that gave no result", "of": {"calculation": "magnetocrystalline anisotropy", "settings": {"functional": "r2SCAN", "self-consistent": false}}, "method": {"name": "magnetocrystalline anisotropy, for the crystal as relaxed in r²SCAN+U (U = 2.4 eV on Ni)", "program": "dft"}, "notes": ["The remaining notes are on the crystal's structure and ground state.", "In our tests on oxides of divalent Mn or Ni, the gap in r²SCAN with a U was mostly too narrow, by up to 1.8 eV.", "r²SCAN+U can choose the wrong magnetic order, or give one to a crystal that really has none."], "caution": "The crystal's structure or ground state is in some doubt; see the notes after the results.", "structure": {"cell": {"a": 14.073, "b": 5.7, "c": 5.033}, "sites": [["Ni", "4c", 0, 0.1522, 0.25], ["Ta", "8d", 0.1591, 0.3227, 0.7529], ["O", "8d", 0.0788, 0.1151, 0.9106], ["O", "8d", 0.0951, 0.394, 0.4236], ["O", "8d", 0.2441, 0.3755, 0.0789]], "relaxed_in": "r²SCAN+U (U = 2.4 eV on Ni)", "starting_structure": "a guess, made by putting other elements into a known structure and scaling its cell"}, "ground_state": {"method": "r²SCAN+U", "program": "dft", "energy_above_hull_meV_per_atom": 0, "magnetic_order": "ferromagnetic", "kind_of_order_is_decided_in_this_method": false}, "notes_on_the_results": {"notes": ["The anisotropy is not settled, since the spins' response to spin–orbit coupling comes out unstable. An unstable response may be the method's fault, or the calculated collinear order may be no minimum.", "The remaining notes are on the crystal's structure and ground state.", "The magnetic order is undecided, since the lowest states are too close to rank with confidence.", "The gap depends on the order: in r²SCAN+U and on the same k-points, another state, with opposed spins and no net moment, has a gap that is 0.09 eV wider."]}, "run_times": {"this_calculation": ["r²SCAN single point with force-theorem magnetic anisotropy, stopped by an error, 3 runs (36 atoms, 30 k-points, spin-polarised): 73 s to 2.2 min each on 16 vCPUs (AMD EPYC), summing to 4.9 min."]}}